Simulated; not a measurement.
{"formula": "Pr5Si3", "space_group": "I4/mcm", "property": "magnetic moments under pressure", "method": {"name": "r²SCAN, from cells of slightly less and more volume with the shape and atoms relaxed, at 0 K", "program": "our DFT code", "known_error": "In our tests of r²SCAN on three strongly magnetic metals, the net moment's fall with pressure was within 12% of the measured one in two of them, but three times too small in YFe₂, and in 29 crystals whose d ln m/d ln V was 1 or more, another meta-GGA found no magnetic order in half, and typically differed by a factor of two in the rest; none of those tests used our PAW files with 4f in the core."}, "notes": ["The remaining notes are on the crystal's structure and ground state.", "Pr is calculated as trivalent, with its 4f electrons held in the core, so their moment and levels are left out. Its PAW file is pslibrary's, regenerated with an added f projector that was set by agreement with VASP.", "r²SCAN can give a metal moments that are too large, or that the real one lacks, and can choose the wrong order."], "caution": "The crystal's structure or ground state is in some doubt; see the notes after the results.", "structure": {"cell": {"a": 7.902, "c": 14.034}, "sites": [["Pr", "4c", 0, 0, 0], ["Pr", "16l", 0.1779, 0.6779, 0.146], ["Si", "4a", 0, 0, 0.25], ["Si", "8h", 0.3871, 0.8871, 0]], "relaxed_in": "r²SCAN", "starting_structure": "a calculated one from the Materials Project"}, "values": {"log_moment_slope_with_log_volume": 1.05, "hydrostatic_bulk_modulus_GPa": 56.3}, "ground_state": {"method": "r²SCAN", "program": "our DFT code", "energy_above_hull_meV_per_atom": 0, "magnetic_order_without_4f_moments": "ferromagnetic"}, "notes_on_the_results": {"notes": ["With 2% less and more volume (steps of 0.02 in ln V), and the shape and atoms relaxed, in the same magnetic order, the pressure changes by +1.18 and −1.07 GPa, which is a bulk modulus of 56.3 GPa. Each 1% of volume changes a by 0.21% and c by 0.57%.", "The integral of the spin density's size, which is 0.24 μB per atom, changes by −2.13% when squeezed and by +2.06% when stretched, so d ln m/d ln V is 1.05. The net moment changes by −0.010 and +0.011 μB per formula unit.", "The remaining notes are on the crystal's structure and ground state.", "Learned potentials relaxed some other structures of this formula and put them higher, and DFT didn't calculate them, so one may still be lower."]}, "run_times": {"this_property": ["Our DFT code, r²SCAN relaxation in a fixed cell, 5 runs (16 atoms, 200 k-points, spin-polarised): from 41 s (2 steps) to 56 s (4 steps) on 16 vCPUs (AMD EPYC), summing to 3.9 min."]}}